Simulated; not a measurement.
{"formula": "Ti2Ge3", "space_group": "Cmce", "property": "orbital make-up of the electronic states", "method": {"name": "r²SCAN, with Löwdin's projections of the states", "program": "our DFT code", "known_error": "In our tests on 61 crystals, our DFT code and VASP agreed within 0.05 eV on a centre and 1 point on a share nine times in ten, but another choice of orbitals often changes a share by 10 to 60% of itself, and typically moves a centre by 0.1 eV, or by 0.3 for an early metal's d and 0.7 for a metal's p."}, "notes": ["Our DFT code projects the states on free atoms' orbitals, made orthogonal by Löwdin's method, and our own script averages over energy, so counts and shares are approximate.", "A shell's centre is the mean energy of the middle 80% of its filled states, over all its element's atoms, and its marks are the means around their 10% and 90% points. Its count includes its share of the bonds, so a formally empty shell has one too.", "Energies are from the Fermi level, and states are counted down to −17 eV. A shell may have gaps between its marks, so its centre is a mean and needn't be a level. Weight in a distant band can pull a mark far out, and the centre too.", "Densities of states are of both spins, and are converged to about 5%, except beside narrow peaks and in dips. Those at the Fermi level are averaged over about 0.1 eV, so beside a steep edge they take in its tail.", "The rest of the states lies in shells that aren't named, such as most elements' outer s, or in no orbital, as between the atoms. Most metals' empty p shells aren't projected on, so their neighbours' counts and shares take in part of that weight."], "structure": {"cell": {"a": 5.503, "b": 18.585, "c": 6.561}, "sites": [["Ti", "8e", 0.25, 0.1676, 0.25], ["Ti", "8f", 0, 0.0783, 0.5644], ["Ge", "8e", 0.25, 0.0255, 0.25], ["Ge", "8f", 0, 0.1224, 0.9326], ["Ge", "8f", 0, 0.2239, 0.5723]], "relaxed_in": "r²SCAN", "starting_structure": "a calculated one from the Open Quantum Materials Database"}, "values": {"filled_shells": {"Ti 3d": {"electrons_per_atom": 3.0, "centre_eV": -1.7, "lower_mark_eV": -5.5, "upper_mark_eV": -0.3}, "Ge 4s": {"electrons_per_atom": 1.5, "centre_eV": -8.46, "lower_mark_eV": -10.9, "upper_mark_eV": -4.3}, "Ge 4p": {"electrons_per_atom": 2.7, "centre_eV": -3.11, "lower_mark_eV": -7.6, "upper_mark_eV": -1.0}}, "states_at_the_fermi_level_per_eV_per_atom": 0.43, "mean_states_per_eV_per_atom_in_ranges_from_the_fermi_level": {"−1.5 to 0 eV": 0.65, "−0.3 to 0 eV": 0.49, "0 to 0.3 eV": 0.41, "0 to 1.5 eV": 0.52}, "shares_at_the_fermi_level_percent": {"Ti 3d": 68, "Ge 4p": 25, "Ge 4s": 3, "the rest": 4}, "states_at_the_fermi_level_per_eV_per_atom_of_its_element": {"Ti 3d": 0.74, "Ge 4s": 0.02, "Ge 4p": 0.18}}, "ground_state": {"method": "r²SCAN", "program": "our DFT code", "energy_above_hull_meV_per_atom": 124, "magnetic_order": "none"}, "notes_on_the_results": {"notes": ["Within 1.5 eV of the Fermi level the density of states, per eV and atom and averaged over about 0.1 eV, is highest (0.80) at −0.80 eV. Within 1.5 eV of the Fermi level it is lowest (0.37) at +0.35 eV."]}, "run_times": {"this_property": ["Our DFT code, r²SCAN single point with density of states (20 atoms, 294 k-points, 1,690-point k-mesh for the density of states): 88 s on 16 vCPUs (AMD EPYC)."]}}